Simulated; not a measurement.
{"formula": "Sr3Rh8B6", "space_group": "Fmmm", "property": "electron–phonon coupling and superconductivity", "method": {"name": "Harmonic phonons and their coupling to the electrons by linear response in r²SCAN, without spin–orbit coupling, and then the isotropic Eliashberg equations, with an assumed μ* of 0.13, the conventional value (arXiv:cond-mat/9604124), which we take at the phonons' root mean square energy", "program": "dft", "known_error": "In our tests on 39 superconductors it gave 0.3 to 5.5 times the measured transition temperature, and typically 1.3 times, on 20 its λ was typically 1.5 times the value inferred from experiment, and a few metals that hardly superconduct, or don't, got transitions of up to 12 K."}, "notes": ["The mesh of phonons stands for a supercell 12 Å wide. The electrons' smearing of 0.4 eV, with which the phonons were calculated, can hide a weak charge-density wave. For the sums over the Fermi surface, the phonons and their coupling were interpolated onto a much denser mesh.", "The anisotropic transition temperature is from equations that let the gap vary over the Fermi surface, and follow the density of states away from the Fermi level.", "A transition temperature of zero means that none was found down to 0.1 K."], "caution": "Some of these results are doubtful; see the notes after them.", "values": {"electron_phonon_coupling_lambda": 0.28, "lambda_by_the_element_that_moves": {"Sr": 0.05, "Rh": 0.13, "B": 0.1}, "three_lowest_branches_share_of_lambda_percent": 7, "most_strongly_coupled_share_of_the_zone_that_gives_half_of_lambda_percent": 43, "superconducting_temperature_K": 0.0, "superconducting_temperature_at_other_mu_star_K": {"0.10": 0, "0.16": 0}, "superconducting_temperature_anisotropic_K": 0.12, "sommerfeld_coefficient_with_phonon_enhancement_mJ_per_K2_per_mol_of_formula_units": 14, "states_of_both_spins_at_fermi_level_per_eV_per_atom": 0.27, "plasma_energy_eV": 3.3, "root_mean_square_fermi_speed_1e6_m_per_s": 0.47, "coupling_weighted_logarithmic_mean_phonon_energy_meV": 27, "coupling_weighted_root_mean_square_phonon_energy_meV": 38, "lambda_times_mean_square_phonon_energy_meV2": 420, "phonon_energy_below_which_half_of_lambda_lies_meV": 23, "highest_phonon_energy_meV": 83}, "structure": {"cell": {"a": 5.578, "b": 9.961, "c": 17.099}, "sites": [["Sr", "4a", 0, 0, 0], ["Sr", "8i", 0, 0, 0.1833], ["Rh", "8f", 0.25, 0.25, 0.25], ["Rh", "8i", 0, 0, 0.4132], ["Rh", "16j", 0.25, 0.25, 0.0842], ["B", "8h", 0, 0.3358, 0], ["B", "16m", 0, 0.1655, 0.331]], "relaxed_in": "r²SCAN", "starting_structure": "a measured one from the Crystallography Open Database"}, "measured": ["The measured superconducting critical temperature is 3.4 K (quoted by Lei and Hosono, arXiv:1309.5776, 2013)."], "ground_state": {"method": "r²SCAN", "program": "dft", "energy_above_hull_meV_per_atom": 0, "magnetic_order": "none"}, "notes_on_the_results": {"notes": ["With an eighth of the points on the mesh for the Fermi surface, λ comes out 1% higher. The full mesh's density of states is within 3% of the converged one. The phonons' own mesh wasn't refined. The phonons were calculated directly at none of the wavevectors that would double the primitive cell, so an instability there could be missed.", "A run warned that the anisotropic equations gave gaps of both signs. An assumed μ* can then stand for too little repulsion, so their transition temperature may be too high."]}, "run_times": {"this_property": ["r²SCAN single point (17 atoms, 48 k-points): 18 s on 4 vCPUs (Intel Xeon).", "r²SCAN single point (17 atoms, 375 k-points): 9 s on 16 vCPUs (AMD EPYC).", "r²SCAN relaxation (17 atoms, 192 k-points, 3 steps): 14 s on 16 vCPUs (Intel Xeon).", "r²SCAN DFPT electron–phonon coupling with its ground state, Boltzmann resistivity and Eliashberg equations (17 atoms, 243 k-points, 9-point q-mesh, 4,608-point fine k- and q-mesh): 74 min on 60 vCPUs (AMD EPYC).", "Together these used 74 vCPU-hours."]}}